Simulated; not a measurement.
{"formula": "C26H34Cl4NOPPd", "space_group": "P1", "property": "relaxed structure and formation energy", "method": {"name": "r²SCAN+rVV10", "program": "dft", "known_error": "On molecular and organic crystals with hydrogen in our tests, none with a Hubbard U, it put 14 formation energies 0.1 eV per atom below their measured enthalpies, and made volumes 5% too small, on average. Its competing phases and elements may have used any of our builds. Put on one zero, their energies agreed within 0.13 meV per atom in nine of ten, but about one magnetic run in fifty ended in another state."}, "notes": ["The hull is built from a list of measured and predicted phases of these elements, in the same method. Most of those were relaxed by a learned potential and then loosely by DFT, which in a few left the potential's cell as it was.", "In our tests the cohesive energies of 22 transition metals missed by 0.4 eV per atom on average, and a compound carries its elements' errors in proportion.", "The formation energy leaves out zero-point energy, which matters with so much hydrogen.", "The cohesive energy is relative to free atoms, and not to free molecules.", "An organic compound can lie far above the hull and still keep, since its bonds change only over high barriers.", "The groups are judged by their atoms' distances, and leave out bonds to metals.", "A label such as H1 counts that element's sites, in the structure's order.", "Our list of phases has no other structure of this formula, so none was compared.", "In a crystal of molecules, the gap in r²SCAN+rVV10 was typically 35 to 45% narrower than by G₀W₀ in our tests."], "values": {"formation_energy_eV_per_atom": -0.149, "energy_above_hull_meV_per_atom": 159, "cohesive_energy_eV_per_atom": 4.57, "band_gap_eV": 2.73, "gap_is_direct": false, "least_direct_gap_eV": 2.75, "density_g_per_cm3": 1.59, "volume_Å3_per_atom": 10.06, "magnetic_order": "none", "covalent_groups_of_non_metals_per_formula_unit": {"C25H32NOP": 1, "CH2Cl2": 1}, "dimensions_of_bonding": 0, "is_polar": true, "nearest_neighbours_Å": {"H–C": 1.08, "N–C": 1.29, "C–O": 1.33, "C–C": 1.39, "C–P": 1.66, "C–Cl": 1.77, "N–Pd": 2.04, "Pd–Cl": 2.3}, "neighbours": {"N": "2 C at 1.29 and 1.49 Å (108° apart) and 1 Pd at 2.04 Å", "H1, H2, H3, H4, H5, H6, H7, H8, H9, H10, H11, H12, H13, H14, H15, H16, H17, H18, H19, H20, H21, H22, H23, H24, H25, H26, H27, H28, H29, H30, H31, H32, H33 and H34": "1 C at 1.08 to 1.10 Å", "Pd": "1 N at 2.04 Å, 1 P at 2.19 Å and 2 Cl at 2.30 and 2.36 Å [PdNPCl₂ square]", "C1": "1 N at 1.29 Å, 1 O at 1.33 Å (N–C–O 116°) and 1 C at 1.51 Å", "C2": "4 C at 1.51 to 1.55 Å", "C3": "2 H at 1.09 Å (110° apart), 1 O at 1.46 Å and 1 C at 1.53 Å (O–C–C 104°)", "C4, C6, C9, C16, C21, C24 and C26": "3 H at 1.09 to 1.10 Å and 1 C at 1.50 to 1.55 Å", "C5": "2 H at 1.09 Å (113° apart) and 2 Cl at 1.77 and 1.79 Å (Cl–C–Cl 112°)", "C7, C10, C11, C13, C14, C15 and C20": "1 H at 1.08 to 1.09 Å and 2 C at 1.39 to 1.40 Å (C–C–C 120 to 122°)", "C8, C12, C18 and C19": "3 C at 1.39 to 1.50 Å", "C17 and C23": "2 C at 1.40 to 1.54 Å and 1 P at 1.66 to 1.79 Å", "C22": "1 H at 1.10 Å and 3 C at 1.53 Å", "C25": "1 H at 1.09 Å, 1 N at 1.49 Å and 2 C at 1.53 Å", "P": "2 C at 1.66 and 1.79 Å (116° apart) and 1 Pd at 2.19 Å", "O": "2 C at 1.33 and 1.46 Å (107° apart)", "Cl1 and Cl4": "1 Pd at 2.30 to 2.36 Å", "Cl2 and Cl3": "1 C at 1.77 to 1.79 Å"}, "lowest_mixture_of_other_formulas": [{"formula": "CH4", "space_group": "I-43m", "share_of_atoms": 0.325, "formation_energy_eV_per_atom": -0.258, "structure_is_from": "the Materials Project"}, {"formula": "C", "share_of_atoms": 0.278}, {"formula": "C4H12PCl", "space_group": "P6_3mc", "share_of_atoms": 0.176, "formation_energy_eV_per_atom": -0.318, "structure_is_by_analogy": true}, {"formula": "NH4(HCl)3Cl", "space_group": "R3c", "share_of_atoms": 0.078, "formation_energy_eV_per_atom": -0.674, "structure_is_by_analogy": true}, {"formula": "(H3O)Cl", "space_group": "R3m", "share_of_atoms": 0.073, "formation_energy_eV_per_atom": -0.969, "structure_is_from": "the Materials Project"}, {"formula": "NH4Cl", "space_group": "P-43m", "share_of_atoms": 0.049, "formation_energy_eV_per_atom": -0.706, "structure_is_from": "the Materials Project"}, {"formula": "Pd3P", "space_group": "Pnma", "share_of_atoms": 0.02, "formation_energy_eV_per_atom": -0.513, "structure_is_from": "the Materials Project"}], "energy_above_that_mixture_meV_per_atom": 159}, "structure": {"cell": {"a": 8.186, "b": 8.725, "c": 9.841, "alpha": 92.59, "beta": 101.18, "gamma": 96.25}, "sites": [["N", "1a", 0.006, -0.0046, 0.0005], ["H", "1a", 0.0033, 0.5212, 0.9801], ["H", "1a", 0.0731, 0.7926, 0.9127], ["H", "1a", 0.116, 0.4185, 0.8774], ["H", "1a", 0.1685, 0.9722, 0.7639], ["H", "1a", 0.1886, 0.4304, 0.1873], ["H", "1a", 0.1967, 0.23, 0.2075], ["H", "1a", 0.2363, 0.7295, 0.4416], ["H", "1a", 0.2878, 0.3221, 0.0777], ["H", "1a", 0.2535, 0.0637, 0.5673], ["H", "1a", 0.3042, 0.0223, 0.3425], ["H", "1a", 0.3348, 0.2547, 0.6325], ["H", "1a", 0.3504, 0.9543, 0.12], ["H", "1a", 0.4387, 0.7808, 0.5564], ["H", "1a", 0.4278, 0.0979, 0.7082], ["H", "1a", 0.4172, 0.4643, 0.8387], ["H", "1a", 0.4034, 0.6705, 0.0176], ["H", "1a", 0.4752, 0.1061, 0.0594], ["H", "1a", 0.5589, 0.934, 0.1061], ["H", "1a", 0.549, 0.8406, 0.8043], ["H", "1a", 0.6313, 0.2853, 0.8851], ["H", "1a", 0.6144, 0.7012, 0.2385], ["H", "1a", 0.6926, 0.2722, 0.6536], ["H", "1a", 0.685, 0.9903, 0.9075], ["H", "1a", 0.6696, 0.6012, 0.7122], ["H", "1a", 0.6838, 0.9664, 0.7271], ["H", "1a", 0.7894, 0.7308, 0.9392], ["H", "1a", 0.7837, 0.7354, 0.6266], ["H", "1a", 0.8347, 0.5296, 0.2806], ["H", "1a", 0.8894, 0.6062, 0.7337], ["H", "1a", 0.8945, 0.3889, 0.842], ["H", "1a", 0.96, 0.4076, 0.4573], ["H", "1a", 0.9669, 0.3245, 0.6182], ["H", "1a", 0.9588, 0.9527, 0.6679], ["H", "1a", 1.0273, 0.224, 0.4799], ["Pd", "1a", 0.9855, 0.9378, 0.1957], ["C", "1a", 0.0135, 0.1302, 0.9519], ["C", "1a", 0.0146, 0.2845, 0.0274], ["C", "1a", 0.0378, 0.9758, 0.7707], ["C", "1a", 0.1836, 0.3182, 0.1324], ["C", "1a", 0.33, 0.6946, 0.5249], ["C", "1a", 0.3688, 0.1397, 0.6096], ["C", "1a", 0.4313, 0.0804, 0.3742], ["C", "1a", 0.4852, 0.1465, 0.5092], ["C", "1a", 0.4762, 0.0159, 0.1333], ["C", "1a", 0.5074, 0.4781, 0.9361], ["C", "1a", 0.5009, 0.5947, 0.0356], ["C", "1a", 0.537, 0.0847, 0.279], ["C", "1a", 0.629, 0.3783, 0.9616], ["C", "1a", 0.618, 0.6113, 0.1598], ["C", "1a", 0.6493, 0.2192, 0.5489], ["C", "1a", 0.6742, 0.9049, 0.8205], ["C", "1a", 0.702, 0.1564, 0.3229], ["C", "1a", 0.7479, 0.3944, 0.0864], ["C", "1a", 0.7608, 0.2242, 0.4587], ["C", "1a", 0.7416, 0.5125, 0.185], ["C", "1a", 0.7869, 0.6776, 0.7234], ["C", "1a", 0.8067, 0.7938, 0.848], ["C", "1a", 0.8702, 0.2804, 0.1078], ["C", "1a", 0.9378, 0.2992, 0.5062], ["C", "1a", 0.9861, 0.8772, 0.8831], ["C", "1a", 1.0054, 0.411, 0.9244], ["P", "1a", 0.8493, 0.1383, 0.2125], ["O", "1a", 0.0225, 0.1334, 0.8187], ["Cl", "1a", 0.1399, 0.7276, 0.1777], ["Cl", "1a", 0.234, 0.6676, 0.6719], ["Cl", "1a", 0.3987, 0.5221, 0.4674], ["Cl", "1a", 0.9516, 0.8709, 0.4125]], "relaxed_in": "r²SCAN+rVV10", "before_relaxation": {"source": "a measured one from the Crystallography Open Database", "space_group": "P1", "cell": {"a": 8.428, "b": 8.919, "c": 9.803, "alpha": 93.26, "beta": 100.55, "gamma": 95.58}, "sites": [["N", "1a", 0, 0, 0], ["H", "1a", 0.0012, 0.5042, 0.9804], ["H", "1a", 0.0636, 0.809, 0.9046], ["H", "1a", 0.0901, 0.4079, 0.8803], ["H", "1a", 0.1489, 0.9692, 0.7598], ["H", "1a", 0.1742, 0.4142, 0.1877], ["H", "1a", 0.1824, 0.237, 0.2008], ["H", "1a", 0.2118, 0.7025, 0.4471], ["H", "1a", 0.2627, 0.3201, 0.0856], ["H", "1a", 0.2686, 0.0895, 0.5626], ["H", "1a", 0.3312, 0.0348, 0.3446], ["H", "1a", 0.3444, 0.2563, 0.6244], ["H", "1a", 0.3808, 0.9511, 0.1279], ["H", "1a", 0.3853, 0.7815, 0.5267], ["H", "1a", 0.4189, 0.1126, 0.6907], ["H", "1a", 0.426, 0.459, 0.879], ["H", "1a", 0.4372, 0.6602, 0.0437], ["H", "1a", 0.4764, 0.088, 0.0673], ["H", "1a", 0.5654, 0.9428, 0.1118], ["H", "1a", 0.5762, 0.8534, 0.7926], ["H", "1a", 0.6211, 0.2905, 0.9109], ["H", "1a", 0.6433, 0.6934, 0.2381], ["H", "1a", 0.6726, 0.2767, 0.634], ["H", "1a", 0.6928, 0.9861, 0.8886], ["H", "1a", 0.6953, 0.6235, 0.7095], ["H", "1a", 0.6999, 0.962, 0.7269], ["H", "1a", 0.7915, 0.7509, 0.927], ["H", "1a", 0.8144, 0.7326, 0.6397], ["H", "1a", 0.8444, 0.5294, 0.2689], ["H", "1a", 0.8873, 0.6176, 0.7478], ["H", "1a", 0.8964, 0.3856, 0.8614], ["H", "1a", 0.9291, 0.4054, 0.4772], ["H", "1a", 0.9484, 0.304, 0.6075], ["H", "1a", 0.9633, 0.9552, 0.6783], ["H", "1a", 0.9981, 0.2451, 0.4656], ["Pd", "1a", 0.985, 0.9429, 0.1943], ["C", "1a", 0.0103, 0.131, 0.9538], ["C", "1a", 0.0102, 0.2825, 0.0309], ["C", "1a", 0.0361, 0.9818, 0.7696], ["C", "1a", 0.1721, 0.3165, 0.1358], ["C", "1a", 0.3079, 0.6891, 0.5184], ["C", "1a", 0.3691, 0.1532, 0.6042], ["C", "1a", 0.4383, 0.0842, 0.3723], ["C", "1a", 0.4849, 0.155, 0.5042], ["C", "1a", 0.4866, 0.0099, 0.1338], ["C", "1a", 0.5104, 0.4726, 0.9589], ["C", "1a", 0.5173, 0.5916, 0.0561], ["C", "1a", 0.5434, 0.0831, 0.2785], ["C", "1a", 0.6266, 0.3729, 0.9781], ["C", "1a", 0.6397, 0.6115, 0.1709], ["C", "1a", 0.6407, 0.2263, 0.5436], ["C", "1a", 0.684, 0.9108, 0.81], ["C", "1a", 0.7001, 0.1552, 0.322], ["C", "1a", 0.7519, 0.3912, 0.0944], ["C", "1a", 0.7526, 0.227, 0.4556], ["C", "1a", 0.7586, 0.5131, 0.1902], ["C", "1a", 0.8015, 0.6837, 0.7246], ["C", "1a", 0.8131, 0.8038, 0.844], ["C", "1a", 0.8684, 0.2768, 0.1112], ["C", "1a", 0.9216, 0.3018, 0.5058], ["C", "1a", 0.9843, 0.8842, 0.8806], ["C", "1a", 0.9984, 0.4061, 0.9292], ["P", "1a", 0.8466, 0.1356, 0.212], ["O", "1a", 0.0231, 0.1357, 0.8206], ["Cl", "1a", 0.1388, 0.7411, 0.1722], ["Cl", "1a", 0.2482, 0.6662, 0.677], ["Cl", "1a", 0.3999, 0.533, 0.4646], ["Cl", "1a", 0.9584, 0.8846, 0.4123]]}}, "measured": ["Measured at 173 K: a = 8.428 Å, b = 8.919 Å, c = 9.803 Å, α = 93.26°, β = 100.55° and γ = 95.58° (Dugal-Tessier et al., Organic letters, 2010; COD 1503261). The relaxed volume is 4.9% smaller. In the measured cell, the relaxed fractional coordinates put every atom but H within 0.23 Å of its measured place, and every H within 0.51 Å. A measured place of H is often rough, above all where it was found with X-rays, which hardly see H and put it too near the atom that it is bonded to."], "notes_on_the_results": {"notes": ["DFT reaches this structure both by itself and after a learned potential has taken the relaxation's first steps. No distortion of lower symmetry was looked for, except any that an order of spins or orbitals brings, so the crystal may be unstable against one.", "The strongest bonds, judged by their lengths, form separate PdC₂₅PONH₃₂Cl₂ and CH₂Cl₂ groups, and the shortest contact between those is H–H at 2.22 Å. That joins two of one kind of part, and not parts of different kinds. Between atoms other than H it is C–O at 3.44 Å.", "The formation energy is relative to N₂ molecules, H₂ molecules, fcc Pd (ferromagnetic in r²SCAN+rVV10, unlike the real metal; the moments lower that metal by about 10 meV per Pd atom), graphite, black P (measured enthalpies usually start from red P or else from white P, which lies higher), O₂ molecules and Cl₂ molecules.", "No moments survive from a start with parallel spins.", "The band gap is indirect, from the zone-boundary point k = (0, 0, 0.5) to the zone-boundary point k = (0.5, −0.5, 0). The least direct gap lies at the zone-boundary point k = (0, 0.5, 0). Here k is in the reciprocal axes of the conventional cell."]}, "run_times": {"relaxation_and_ground_state": ["The learned potential PET-MAD, first guess at the structure, which DFT may not use (68 atoms): 96 s on 4 vCPUs (AMD EPYC).", "r²SCAN+rVV10 single point, 2 runs (68 atoms, 18 k-points, spin-polarised): 25 to 53 s each on 16 vCPUs.", "r²SCAN+rVV10 relaxation, 3 runs (68 atoms): from 25 s (12 k-points, 12 steps) to 2.4 min (18 k-points, 15 steps) on 16 vCPUs, summing to 3.5 min.", "r²SCAN+rVV10 single point with band energies, 2 runs (68 atoms, 18 k-points): 29 s (bands at 66 k-points) and 46 s (bands at 95 k-points) on 16 vCPUs (AMD EPYC).", "Together these used 1.7 vCPU-hours."]}}